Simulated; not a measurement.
{"formula": "SrCu2SnSe4", "space_group": "I222", "property": "large polarons", "method": {"name": "r²SCAN+rVV10, by Fröhlich's model and Feynman's solution of it, from the band masses, the Born charges and the vibrations at Γ, with the response to a field in r²SCAN", "program": "dft", "known_error": "In our tests on six simple semiconductors and halides, the electrons' coupling lay within 20% of the value that follows from measurements in five (listed by Devreese, arXiv:cond-mat/0004497) and was half of it in CuCl (whose measured phonon we took from memory), and holes, edges of d or f bands and compounds of Pb, Bi or Po weren't tested."}, "notes": ["The values leave out spin–orbit coupling.", "The remaining notes are on the crystal's structure and ground state.", "r²SCAN+rVV10 puts Cu's and Ag's filled d levels too high, so such a compound's gap is typically 0.6 to 1.1 eV too narrow, and can close."], "structure": {"cell": {"a": 6.676, "b": 7.418, "c": 8.048}, "sites": [["Sr", "2a", 0, 0, 0], ["Cu", "4j", 0, 0.5, 0.1625], ["Sn", "2c", 0, 0, 0.5], ["Se", "8k", 0.2273, 0.1907, 0.3167]], "relaxed_in": "r²SCAN+rVV10", "starting_structure": "a calculated one from the Alexandria database"}, "values": {"electron_frohlich_coupling": null, "electron_polaron_binding_meV": null, "electron_polaron_mass_m_e": null, "hole_frohlich_coupling": null, "hole_polaron_binding_meV": null, "hole_polaron_mass_m_e": null, "mean_longitudinal_polar_phonon_meV": null}, "ground_state": {"method": "r²SCAN+rVV10", "program": "dft", "energy_above_hull_meV_per_atom": 80, "magnetic_order": "none"}, "notes_on_the_results": {"notes": ["A vibration at Γ is imaginary, at 35i cm⁻¹, so the crystal would distort. That vibration's kinetic energy is 93% Cu. The model can't be solved with that vibration. ε∞, which doesn't depend on the vibrations, is 8.03."]}, "run_times": {"this_property": ["r²SCAN+rVV10 finite-difference Γ-point phonons with their ground state, 2 runs (8 atoms): 6.3 min (192 k-points) and 7.8 min (9×9×9 k-mesh) on 16 vCPUs (Intel Xeon).", "r²SCAN DFPT permittivity and Born charges with their ground state (8 atoms, 192 k-points, further k-points of its own for the field's response): 73 s on 16 vCPUs (Intel Xeon).", "r²SCAN+rVV10 single point with band energies (8 atoms, 5×5×5 k-mesh, bands at 56 k-points): 13 s on 4 vCPUs (AMD EPYC).", "Together these used 4.1 vCPU-hours."]}}